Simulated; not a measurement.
{"formula": "Hf4BN3", "space_group": "Pm-3m", "property": "plasma frequency and Fermi velocity", "method": {"name": "r²SCAN", "program": "The DFT code and BoltzTraP2 26.3.1", "known_error": "In our tests on 28 metals, its plasma frequencies missed the measured ones by 13% in the median and were mostly too high, most of all in the magnets Fe and FeSn, at 1.7 and 2.6 times the measured."}, "notes": ["BoltzTraP2 interpolated the bands from 91 irreducible k-points. The sums over the Fermi surface are at 300 K, without spin–orbit coupling. The plasma frequency is Drude's, unscreened. All electrons are taken to have one mean free path λ, which isn't calculated. Correlations that make electrons heavier are left out."], "structure": {"cell": {"a": 4.592}, "sites": [["Hf", "1a", 0, 0, 0], ["Hf", "3c", 0, 0.5, 0.5], ["B", "1b", 0.5, 0.5, 0.5], ["N", "3d", 0.5, 0, 0]], "relaxed_in": "r²SCAN", "starting_structure": "a calculated one, made by putting other elements into a structure from the Materials Project or the Crystallography Open Database and relaxing it with the learned potential PET-OMat"}, "values": {"plasma_frequency_eV": 5.72, "rms_fermi_velocity_1e5_m_per_s": 7.66, "resistivity_times_mean_free_path_1e-16_ohm_m2": 12.0}, "ground_state": {"method": "r²SCAN", "program": "dft", "energy_above_hull_meV_per_atom": 0, "magnetic_order": "none"}, "run_times": {"this_property": ["r²SCAN single point with band energies, 2 runs (8 atoms, 500 k-points): 9 s (bands at 40 k-points) and 12 s (bands at 91 k-points) on 4 vCPUs (AMD EPYC).", "r²SCAN single point with band energies (8 atoms, 500 k-points, bands at 320 k-points): 7 s on 16 vCPUs (AMD EPYC).", "BoltzTraP2, band interpolation and Boltzmann transport, 2 runs (8 atoms, 4 bands): 10 s (40 irreducible k-points) and 13 s (91 irreducible k-points) on 4 vCPUs (AMD EPYC).", "Together these used 4.8 vCPU-minutes."]}}